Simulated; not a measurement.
{"material": "amorphous Al₀.₈Ta₀.₂O₁.₇ on Si", "family": "amorphous insulators on silicon, germanium and other cubic channels", "design": {"channel": "Si", "host": "Al", "guest": "Ta", "share": 0.2, "nitrogen": 0}, "what": "one periodic stack of amorphous Al₀.₈Ta₀.₂O₁.₇ and Si(001), with two interfaces", "formula": "Al40Ta10O101Si88", "method": "A stack is periodic, with two abrupt interfaces on Si(001), and has no native oxide, interlayer, hydrogen or fixed charge. The insulator has just enough extra anions to take the electrons of the faces' cut bonds. The insulator was melted and quenched between the faces by the learned potential PET-MAD, with every mass set to 25 u, under restraints that keep the channel whole, its back bonds free of anions, the anions apart and the film unpolarised. Then r²SCAN relaxed it for up to about eight steps at one k-point, with the channel's inner planes held, and lined up the two sides by the potentials at their atoms. The insulator's edges are medians over 6 cells of the glass alone, which PET-MAD quenched and r²SCAN relaxed. They are from PBE0 with 1/ε∞ of exact exchange, in one snapshot of PET-MAD's zero-point and 300 K vibrations. The channel's edges are HSE06's at r²SCAN's lattice, with the valence edge raised as spin–orbit coupling raises r²SCAN's. The code is our DFT code, but for the channel's lattice and spin–orbit shift and the glass's ε∞, which are VASP's.", "check_against_measurements": {"summary": "This method failed its check, against internal photoemission from one group on 12 channels and photoemission from seven groups on silicon. Between channels, a change in the insulator's conduction edge over the channel's valence edge was 0.68 eV off (root mean square), where 0.5 was allowed and predicting no change gives 0.70. A change of insulator was 0.69 eV off for electrons, against 0.64, and 0.87 for holes, against 0.92. Without silica, both were about twice as far off as predicting no change. Against internal photoemission, the conduction edges of insulators other than silica lay 0.5 eV too low on silicon, on average, and 0.5 eV too high on germanium. Barriers for holes were 0.7 eV too high on average, and Al₂O₃'s and HfO₂'s on silicon 0.9 to 2.3 eV too high. Nine of the alloy channels weren't compared, SiGe among them. The channel's gap, which the barrier for electrons subtracts, is unchecked, as are the density, the permittivity and the bonds.", "properties": {}}, "caveats": ["The potential feels no long-range field, and it sets where the ions near the interface end up, and so the interface's dipole. Melting eight pairs again in r²SCAN moved their mean barriers by up to 0.7 eV, and the standard errors leave that out.", "A stack has a gap if r²SCAN gives it over 0.3 eV at its one k-point. The others are averaged in, and the mean is unsound if they are the majority.", "By our own rule, a cell is partly crystallised if its cations' strongest Bragg peak is over half a perfect crystal's. Glassy ones have 0.15 to 0.4 of it, and some lie between.", "The hybrid's gaps of these glasses can miss those of real films by about 2 eV either way. Silica's is 9.9 eV against a measured 8.9 (Afanas'ev and Stesmans, 2000)."], "why_null": "On silicon, melts by this potential put the conduction edges of Al₂O₃, AlN and ZrO₂ 0.9 to 1.7 eV below those from internal photoemission, so such melts' barriers are left null where the cations are mostly Al or mostly Zr.", "against_photoemission": "This very pair wasn't compared. In the check's Al₂O₃ on Si, the insulator's conduction edge over the channel's valence edge is 1.37 eV below the median of 4 series of measurements (whose values span 0.6 eV), and the barrier for holes is 1.87 eV above the median of 6 series of measurements (whose values span 1.0 eV). This design may miss by another amount.", "this_stack": {"electron_barrier_ev": null, "hole_barrier_ev": null, "r2scan_gap_at_one_k_point_ev": 0.063}, "mean_of_all_stacks": {"electron_barrier_ev": null, "hole_barrier_ev": null, "percent_with_a_gap": 60.0}, "partly_crystallised": false, "strongest_bragg_peak_of_the_cations": 0.211, "mean_atom_of_the_channel_faces": {"bonds_to_insulator_anions": 2.0, "bonds_to_insulator_cations": 0.0, "bonds_along_the_face": 0.0, "share_with_under_four_bonds": 0.0}, "largest_force_left_ev_angstrom": 0.105, "quench_ps": 13.8, "structure_from_learned_potential": {"lattice_angstrom": [[10.88, 0.0, 0.0], [0.0, 10.88, 0.0], [0.0, 0.0, 33.311]], "sites_fractional": [["Si", 0.0317, 0.028, 0.4075], ["Si", 0.2339, 0.2405, 0.4113], ["Si", 0.9863, 0.4641, 0.4148], ["Si", 0.2731, 0.7647, 0.4063], ["Si", 0.4837, 0.9707, 0.4054], ["Si", 0.7741, 0.2637, 0.4014], ["Si", 0.5299, 0.5274, 0.4087], ["Si", 0.7302, 0.7422, 0.4101], ["Si", 0.1282, 0.3763, 0.3684], ["Si", 0.3793, 0.1306, 0.3709], ["Si", 0.1306, 0.8776, 0.3679], ["Si", 0.3823, 0.6246, 0.3666], ["Si", 0.6289, 0.3809, 0.3668], ["Si", 0.8872, 0.1244, 0.3641], ["Si", 0.6284, 0.8724, 0.3646], ["Si", 0.8834, 0.6266, 0.3746], ["Si", 0.0061, 0.255, 0.3252], ["Si", 0.255, 0.0046, 0.3275], ["Si", 0.0008, 0.7504, 0.3292], ["Si", 0.252, 0.5014, 0.3274], ["Si", 0.5016, 0.2528, 0.3279], ["Si", 0.7533, 0.0018, 0.3262], ["Si", 0.5008, 0.7502, 0.3249], ["Si", 0.7579, 0.5069, 0.3281], ["Si", 0.125, 0.125, 0.2858], ["Si", 0.375, 0.375, 0.2858], ["Si", 0.125, 0.625, 0.2858], ["Si", 0.375, 0.875, 0.2858], ["Si", 0.625, 0.125, 0.2858], ["Si", 0.875, 0.375, 0.2858], ["Si", 0.625, 0.625, 0.2858], ["Si", 0.875, 0.875, 0.2858], ["Si", 0.0, 0.0, 0.245], ["Si", 0.25, 0.25, 0.245], ["Si", 0.0, 0.5, 0.245], ["Si", 0.25, 0.75, 0.245], ["Si", 0.5, 0.0, 0.245], ["Si", 0.75, 0.25, 0.245], ["Si", 0.5, 0.5, 0.245], ["Si", 0.75, 0.75, 0.245], ["Si", 0.125, 0.375, 0.2041], ["Si", 0.375, 0.125, 0.2041], ["Si", 0.125, 0.875, 0.2041], ["Si", 0.375, 0.625, 0.2041], ["Si", 0.625, 0.375, 0.2041], ["Si", 0.875, 0.125, 0.2041], ["Si", 0.625, 0.875, 0.2041], ["Si", 0.875, 0.625, 0.2041], ["Si", 0.0, 0.25, 0.1633], ["Si", 0.25, 0.0, 0.1633], ["Si", 0.0, 0.75, 0.1633], ["Si", 0.25, 0.5, 0.1633], ["Si", 0.5, 0.25, 0.1633], ["Si", 0.75, 0.0, 0.1633], ["Si", 0.5, 0.75, 0.1633], ["Si", 0.75, 0.5, 0.1633], ["Si", 0.125, 0.125, 0.1225], ["Si", 0.375, 0.375, 0.1225], ["Si", 0.125, 0.625, 0.1225], ["Si", 0.375, 0.875, 0.1225], ["Si", 0.625, 0.125, 0.1225], ["Si", 0.875, 0.375, 0.1225], ["Si", 0.625, 0.625, 0.1225], ["Si", 0.875, 0.875, 0.1225], ["Si", 0.9998, 0.0007, 0.0812], ["Si", 0.2486, 0.2505, 0.0801], ["Si", 0.0008, 0.5007, 0.0819], ["Si", 0.2528, 0.7465, 0.0815], ["Si", 0.498, 0.0004, 0.0819], ["Si", 0.7468, 0.2535, 0.0825], ["Si", 0.4969, 0.5027, 0.0797], ["Si", 0.7467, 0.7533, 0.081], ["Si", 0.1235, 0.3774, 0.0393], ["Si", 0.3713, 0.1196, 0.04], ["Si", 0.1261, 0.8713, 0.0423], ["Si", 0.3744, 0.6268, 0.0365], ["Si", 0.623, 0.3764, 0.04], ["Si", 0.8703, 0.1275, 0.0424], ["Si", 0.6214, 0.8782, 0.0398], ["Si", 0.8773, 0.6305, 0.0422], ["Si", 0.9709, 0.2717, 0.002], ["Si", 0.2659, 0.9698, 0.9998], ["Si", 0.0153, 0.7383, 0.9999], ["Si", 0.2192, 0.5266, 0.997], ["Si", 0.5161, 0.2269, 0.0014], ["Si", 0.727, 0.0267, 0.0009], ["Si", 0.4835, 0.7743, 0.9959], ["Si", 0.7747, 0.486, 0.0031], ["O", 0.6227, 0.1281, 0.9881], ["O", 0.5189, 0.4995, 0.92], ["O", 0.3887, 0.8107, 0.5038], ["Al", 0.0166, 0.4469, 0.7738], ["Al", 0.638, 0.845, 0.8729], ["O", 0.2775, 0.3083, 0.452], ["Al", 0.7748, 0.5129, 0.827], ["Al", 0.6416, 0.1481, 0.6137], ["O", 0.6459, 0.5253, 0.6498], ["Al", 0.4471, 0.3488, 0.7198], ["O", 0.8216, 0.0515, 0.5088], ["Al", 0.7721, 0.1956, 0.489], ["O", 0.6597, 0.8721, 0.8214], ["O", 0.0347, 0.0145, 0.7396], ["Al", 0.4672, 0.3509, 0.9167], ["Ta", 0.5037, 0.9325, 0.5023], ["O", 0.6372, 0.8694, 0.5295], ["O", 0.3404, 0.4323, 0.6053], ["Al", 0.7359, 0.3869, 0.6388], ["O", 0.7178, 0.7304, 0.6008], ["O", 0.1317, 0.1335, 0.4215], ["O", 0.5417, 0.6706, 0.7879], ["O", 0.3714, 0.1021, 0.8542], ["Al", 0.3629, 0.9417, 0.8658], ["O", 0.6892, 0.2451, 0.6522], ["Ta", 0.6925, 0.7758, 0.7775], ["O", 0.4473, 0.0741, 0.7339], ["O", 0.0083, 0.214, 0.959], ["Al", 0.8602, 0.9151, 0.4777], ["Al", 0.1457, 0.6068, 0.729], ["Ta", 0.6422, 0.6127, 0.9183], ["O", 0.6616, 0.4297, 0.7942], ["O", 0.458, 0.1346, 0.6497], ["O", 0.7546, 0.7919, 0.9036], ["Al", 0.6401, 0.8685, 0.697], ["Al", 0.2819, 0.4296, 0.8015], ["O", 0.3445, 0.8048, 0.8349], ["O", 0.1247, 0.3619, 0.637], ["Ta", 0.0183, 0.8672, 0.7766], ["O", 0.7322, 0.5332, 0.8759], ["O", 0.2787, 0.1931, 0.5951], ["O", 0.1853, 0.0114, 0.9618], ["Ta", 0.004, 0.7059, 0.5444], ["O", 0.2212, 0.5632, 0.6863], ["Al", 0.2576, 0.4509, 0.6519], ["Al", 0.5116, 0.5015, 0.7811], ["O", 0.7278, 0.1892, 0.4406], ["O", 0.1551, 0.1505, 0.894], ["O", 0.1653, 0.7273, 0.532], ["O", 0.5306, 0.2526, 0.5895], ["O", 0.2247, 0.0179, 0.6784], ["O", 0.6496, 0.256, 0.5189], ["O", 0.9189, 0.819, 0.515], ["Ta", 0.4005, 0.0213, 0.6847], ["O", 0.0333, 0.1099, 0.5613], ["O", 0.7795, 0.6491, 0.7999], ["O", 0.375, 0.8722, 0.4167], ["O", 0.9329, 0.4654, 0.8195], ["Al", 0.2146, 0.4789, 0.9025], ["Al", 0.1949, 0.7612, 0.8578], ["O", 0.4896, 0.8789, 0.6778], ["Al", 0.3961, 0.485, 0.5571], ["Al", 0.9426, 0.153, 0.7634], ["Al", 0.1249, 0.0008, 0.9148], ["O", 0.1128, 0.7596, 0.7438], ["O", 0.9492, 0.0365, 0.8067], ["O", 0.1682, 0.5134, 0.7748], ["Al", 0.0022, 0.2975, 0.6647], ["O", 0.9909, 0.7251, 0.5998], ["Al", 0.0248, 0.3365, 0.8398], ["O", 0.6564, 0.7189, 0.7178], ["O", 0.8886, 0.4072, 0.6578], ["O", 0.452, 0.0772, 0.5256], ["O", 0.6549, 0.9492, 0.7426], ["O", 0.5435, 0.9913, 0.4509], ["Al", 0.8787, 0.0625, 0.5603], ["Al", 0.27, 0.2244, 0.8654], ["O", 0.7533, 0.8985, 0.6631], ["O", 0.1153, 0.6321, 0.9883], ["O", 0.8712, 0.3674, 0.4177], ["O", 0.8726, 0.3796, 0.9898], ["O", 0.7861, 0.9806, 0.9598], ["O", 0.3751, 0.8751, 0.984], ["Al", 0.9989, 0.4149, 0.5088], ["O", 0.0739, 0.805, 0.8255], ["Al", 0.5025, 0.2238, 0.5381], ["Al", 0.3605, 0.4146, 0.4796], ["O", 0.5523, 0.7266, 0.9557], ["O", 0.7408, 0.4409, 0.5873], ["Al", 0.865, 0.8801, 0.9301], ["O", 0.7381, 0.5536, 0.9612], ["Al", 0.7588, 0.32, 0.5532], ["O", 0.3647, 0.3407, 0.6739], ["O", 0.8645, 0.8244, 0.762], ["O", 0.3904, 0.3684, 0.7688], ["Al", 0.6318, 0.5687, 0.7008], ["Al", 0.61, 0.1081, 0.7527], ["Al", 0.0348, 0.2519, 0.9111], ["O", 0.764, 0.8237, 0.4488], ["O", 0.1955, 0.3172, 0.8278], ["O", 0.5097, 0.5026, 0.7256], ["O", 0.6057, 0.0008, 0.6003], ["O", 0.7387, 0.0588, 0.8671], ["O", 0.5815, 0.2629, 0.7298], ["O", 0.2207, 0.8985, 0.888], ["O", 0.9673, 0.9763, 0.8978], ["O", 0.9493, 0.5492, 0.5331], ["O", 0.9977, 0.2082, 0.7084], ["Al", 0.6842, 0.882, 0.5796], ["Al", 0.8983, 0.0663, 0.8572], ["O", 0.997, 0.9042, 0.6606], ["O", 0.7858, 0.1836, 0.5814], ["Ta", 0.1196, 0.2365, 0.586], ["O", 0.6288, 0.6351, 0.4217], ["O", 0.4526, 0.2768, 0.9613], ["O", 0.2297, 0.7005, 0.4475], ["O", 0.8679, 0.6661, 0.6698], ["O", 0.4108, 0.3477, 0.5259], ["O", 0.972, 0.9752, 0.4475], ["Al", 0.4009, 0.2715, 0.6225], ["O", 0.5218, 0.5731, 0.5681], ["O", 0.0092, 0.2882, 0.784], ["O", 0.8431, 0.9268, 0.5869], ["O", 0.9412, 0.2216, 0.8669], ["O", 0.3267, 0.3557, 0.89], ["Al", 0.7088, 0.3387, 0.7511], ["O", 0.105, 0.35, 0.5447], ["O", 0.4736, 0.4721, 0.4491], ["O", 0.5188, 0.9546, 0.8824], ["O", 0.317, 0.5434, 0.5122], ["O", 0.2522, 0.4784, 0.9528], ["O", 0.0376, 0.4649, 0.4607], ["O", 0.5797, 0.1374, 0.8037], ["O", 0.9689, 0.7958, 0.9578], ["O", 0.3974, 0.5299, 0.821], ["O", 0.7831, 0.1939, 0.7573], ["Al", 0.2789, 0.6943, 0.4968], ["Al", 0.449, 0.6804, 0.8329], ["Ta", 0.8683, 0.8017, 0.635], ["O", 0.5483, 0.7083, 0.8727], ["Ta", 0.5772, 0.1151, 0.8577], ["O", 0.8693, 0.3129, 0.5129], ["O", 0.2123, 0.6149, 0.8752], ["O", 0.0755, 0.3947, 0.8906], ["O", 0.7544, 0.4702, 0.7202], ["Al", 0.648, 0.5818, 0.5972], ["O", 0.0243, 0.1573, 0.6368], ["Al", 0.8826, 0.5275, 0.6932], ["O", 0.9994, 0.521, 0.7276], ["O", 0.5602, 0.2618, 0.8834], ["Ta", 0.057, 0.0459, 0.6822]]}, "structure_after_r2scan": {"lattice_angstrom": [[10.88, 0.0, 0.0], [0.0, 10.88, 0.0], [0.0, 0.0, 33.311]], "sites_fractional": [["Si", 0.0274, 0.0256, 0.4075], ["Si", 0.2293, 0.2358, 0.411], ["Si", 0.9817, 0.461, 0.4145], ["Si", 0.2698, 0.7629, 0.4059], ["Si", 0.4796, 0.9673, 0.4051], ["Si", 0.7709, 0.262, 0.4008], ["Si", 0.5261, 0.5251, 0.4086], ["Si", 0.7257, 0.7378, 0.4099], ["Si", 0.1253, 0.3741, 0.3688], ["Si", 0.3769, 0.1283, 0.3712], ["Si", 0.1273, 0.8761, 0.368], ["Si", 0.3797, 0.6229, 0.3667], ["Si", 0.6258, 0.3795, 0.3669], ["Si", 0.8844, 0.1225, 0.3641], ["Si", 0.6261, 0.8706, 0.365], ["Si", 0.8809, 0.6242, 0.3751], ["Si", 0.004, 0.253, 0.3253], ["Si", 0.253, 0.0025, 0.3276], ["Si", 0.9988, 0.7484, 0.3291], ["Si", 0.2499, 0.4994, 0.3274], ["Si", 0.4997, 0.2509, 0.3278], ["Si", 0.7513, 0.9998, 0.3261], ["Si", 0.4991, 0.7486, 0.325], ["Si", 0.7561, 0.5052, 0.3282], ["Si", 0.125, 0.125, 0.2858], ["Si", 0.375, 0.375, 0.2858], ["Si", 0.125, 0.625, 0.2858], ["Si", 0.375, 0.875, 0.2858], ["Si", 0.625, 0.125, 0.2858], ["Si", 0.875, 0.375, 0.2858], ["Si", 0.625, 0.625, 0.2858], ["Si", 0.875, 0.875, 0.2858], ["Si", 0.0, 0.0, 0.245], ["Si", 0.25, 0.25, 0.245], ["Si", 0.0, 0.5, 0.245], ["Si", 0.25, 0.75, 0.245], ["Si", 0.5, 0.0, 0.245], ["Si", 0.75, 0.25, 0.245], ["Si", 0.5, 0.5, 0.245], ["Si", 0.75, 0.75, 0.245], ["Si", 0.125, 0.375, 0.2041], ["Si", 0.375, 0.125, 0.2041], ["Si", 0.125, 0.875, 0.2041], ["Si", 0.375, 0.625, 0.2041], ["Si", 0.625, 0.375, 0.2041], ["Si", 0.875, 0.125, 0.2041], ["Si", 0.625, 0.875, 0.2041], ["Si", 0.875, 0.625, 0.2041], ["Si", 0.0, 0.25, 0.1633], ["Si", 0.25, 0.0, 0.1633], ["Si", 0.0, 0.75, 0.1633], ["Si", 0.25, 0.5, 0.1633], ["Si", 0.5, 0.25, 0.1633], ["Si", 0.75, 0.0, 0.1633], ["Si", 0.5, 0.75, 0.1633], ["Si", 0.75, 0.5, 0.1633], ["Si", 0.125, 0.125, 0.1225], ["Si", 0.375, 0.375, 0.1225], ["Si", 0.125, 0.625, 0.1225], ["Si", 0.375, 0.875, 0.1225], ["Si", 0.625, 0.125, 0.1225], ["Si", 0.875, 0.375, 0.1225], ["Si", 0.625, 0.625, 0.1225], ["Si", 0.875, 0.875, 0.1225], ["Si", 0.9998, 0.0004, 0.0815], ["Si", 0.2486, 0.2501, 0.0803], ["Si", 0.0005, 0.5006, 0.0818], ["Si", 0.2521, 0.7463, 0.0815], ["Si", 0.4977, 0.9998, 0.0819], ["Si", 0.747, 0.253, 0.0826], ["Si", 0.4969, 0.5024, 0.08], ["Si", 0.7469, 0.7528, 0.0812], ["Si", 0.1228, 0.3757, 0.0391], ["Si", 0.3696, 0.1187, 0.0399], ["Si", 0.1244, 0.8709, 0.0422], ["Si", 0.3732, 0.6247, 0.0365], ["Si", 0.6212, 0.3752, 0.0401], ["Si", 0.8695, 0.1253, 0.0425], ["Si", 0.6208, 0.8765, 0.0399], ["Si", 0.8754, 0.6295, 0.0418], ["Si", 0.9691, 0.2701, 0.0029], ["Si", 0.2658, 0.9678, 0.0003], ["Si", 0.0152, 0.7363, 0.0002], ["Si", 0.2176, 0.5251, 0.9975], ["Si", 0.5149, 0.2255, 0.002], ["Si", 0.7245, 0.026, 0.0017], ["Si", 0.4815, 0.7728, 0.997], ["Si", 0.7733, 0.4825, 0.0037], ["O", 0.6216, 0.1279, 0.988], ["O", 0.5144, 0.4964, 0.9189], ["O", 0.3759, 0.8076, 0.5049], ["Al", 0.0081, 0.4408, 0.7733], ["Al", 0.632, 0.842, 0.8736], ["O", 0.2722, 0.3024, 0.4523], ["Al", 0.7682, 0.5112, 0.8263], ["Al", 0.6322, 0.1455, 0.6128], ["O", 0.6355, 0.5234, 0.6495], ["Al", 0.4374, 0.345, 0.7199], ["O", 0.8126, 0.0487, 0.5081], ["Al", 0.7615, 0.1917, 0.4877], ["O", 0.6575, 0.864, 0.8218], ["O", 0.0241, 0.0143, 0.7398], ["Al", 0.4592, 0.349, 0.9172], ["Ta", 0.4909, 0.9288, 0.5015], ["O", 0.6243, 0.8692, 0.5296], ["O", 0.3294, 0.4265, 0.6049], ["Al", 0.7235, 0.3847, 0.6379], ["O", 0.7055, 0.7282, 0.6005], ["O", 0.1271, 0.1301, 0.4225], ["O", 0.5339, 0.6667, 0.7886], ["O", 0.3618, 0.0977, 0.8543], ["Al", 0.3538, 0.9374, 0.8662], ["O", 0.6792, 0.2423, 0.6515], ["Ta", 0.6849, 0.7715, 0.7769], ["O", 0.4363, 0.0749, 0.7334], ["O", 0.0057, 0.2102, 0.9596], ["Al", 0.8531, 0.9128, 0.477], ["Al", 0.1359, 0.6023, 0.7287], ["Ta", 0.6373, 0.6102, 0.9192], ["O", 0.6534, 0.4259, 0.7942], ["O", 0.4463, 0.1324, 0.6498], ["O", 0.7489, 0.7898, 0.9043], ["Al", 0.6234, 0.8646, 0.6968], ["Al", 0.2728, 0.4262, 0.8018], ["O", 0.3359, 0.8011, 0.835], ["O", 0.1144, 0.3576, 0.6377], ["Ta", 0.0096, 0.866, 0.7759], ["O", 0.7271, 0.5369, 0.8749], ["O", 0.2666, 0.1871, 0.595], ["O", 0.1871, 0.0097, 0.9615], ["Ta", 0.9907, 0.7014, 0.5437], ["O", 0.2128, 0.5587, 0.6862], ["Al", 0.2474, 0.4462, 0.6516], ["Al", 0.5028, 0.4975, 0.7813], ["O", 0.7196, 0.1862, 0.4392], ["O", 0.1459, 0.1469, 0.8939], ["O", 0.1521, 0.7182, 0.5315], ["O", 0.5192, 0.247, 0.5889], ["O", 0.211, 0.023, 0.6809], ["O", 0.6381, 0.2492, 0.5182], ["O", 0.9087, 0.8201, 0.516], ["Ta", 0.3861, 0.0198, 0.6849], ["O", 0.0238, 0.1032, 0.561], ["O", 0.7746, 0.6419, 0.7961], ["O", 0.3719, 0.869, 0.4184], ["O", 0.9254, 0.4607, 0.8192], ["Al", 0.2066, 0.476, 0.9031], ["Al", 0.1854, 0.7582, 0.8579], ["O", 0.4732, 0.8761, 0.678], ["Al", 0.3847, 0.4814, 0.5565], ["Al", 0.9327, 0.1474, 0.764], ["Al", 0.1178, 0.9979, 0.916], ["O", 0.0999, 0.7547, 0.7431], ["O", 0.9393, 0.0334, 0.8073], ["O", 0.1591, 0.5084, 0.7744], ["Al", 0.9878, 0.297, 0.6638], ["O", 0.9762, 0.7216, 0.5992], ["Al", 0.0164, 0.3322, 0.8401], ["O", 0.6417, 0.7155, 0.7176], ["O", 0.8761, 0.4083, 0.6564], ["O", 0.4384, 0.0716, 0.526], ["O", 0.6403, 0.9457, 0.7424], ["O", 0.5381, 0.9903, 0.4512], ["Al", 0.8682, 0.0585, 0.5594], ["Al", 0.261, 0.2208, 0.8658], ["O", 0.7389, 0.8926, 0.6635], ["O", 0.1154, 0.6316, 0.9878], ["O", 0.8677, 0.3631, 0.4193], ["O", 0.8717, 0.378, 0.9894], ["O", 0.7824, 0.978, 0.9604], ["O", 0.3746, 0.8734, 0.9838], ["Al", 0.986, 0.4126, 0.5081], ["O", 0.0668, 0.8036, 0.8246], ["Al", 0.4905, 0.2182, 0.5372], ["Al", 0.3535, 0.4118, 0.4787], ["O", 0.5492, 0.7232, 0.9563], ["O", 0.7258, 0.4371, 0.5863], ["Al", 0.8603, 0.8765, 0.9312], ["O", 0.7336, 0.5473, 0.961], ["Al", 0.7467, 0.3164, 0.5519], ["O", 0.3552, 0.3372, 0.6739], ["O", 0.8542, 0.8266, 0.7611], ["O", 0.381, 0.3647, 0.7689], ["Al", 0.6212, 0.5649, 0.7006], ["Al", 0.598, 0.1053, 0.7526], ["Al", 0.0261, 0.2488, 0.9116], ["O", 0.7586, 0.8179, 0.4493], ["O", 0.1865, 0.3133, 0.8278], ["O", 0.5005, 0.4988, 0.7259], ["O", 0.5953, 0.9972, 0.6017], ["O", 0.7293, 0.0549, 0.867], ["O", 0.5727, 0.2605, 0.73], ["O", 0.2113, 0.8949, 0.888], ["O", 0.96, 0.9734, 0.8982], ["O", 0.9329, 0.5463, 0.5322], ["O", 0.9818, 0.2076, 0.7075], ["Al", 0.6716, 0.8794, 0.5794], ["Al", 0.8897, 0.0623, 0.858], ["O", 0.9844, 0.9044, 0.6594], ["O", 0.7753, 0.1806, 0.5805], ["Ta", 0.107, 0.2307, 0.5861], ["O", 0.6246, 0.6318, 0.4228], ["O", 0.4501, 0.2749, 0.9618], ["O", 0.2223, 0.6982, 0.4468], ["O", 0.8584, 0.6661, 0.6705], ["O", 0.4022, 0.3451, 0.5256], ["O", 0.9666, 0.9717, 0.4474], ["Al", 0.3889, 0.266, 0.6217], ["O", 0.5066, 0.5721, 0.5696], ["O", 0.0006, 0.2824, 0.7839], ["O", 0.83, 0.9259, 0.5875], ["O", 0.932, 0.2183, 0.8673], ["O", 0.3191, 0.3521, 0.8899], ["Al", 0.7005, 0.3349, 0.7511], ["O", 0.0866, 0.3485, 0.5464], ["O", 0.4681, 0.4693, 0.4491], ["O", 0.5104, 0.9505, 0.8817], ["O", 0.3087, 0.5403, 0.5116], ["O", 0.2497, 0.4762, 0.9528], ["O", 0.0322, 0.4641, 0.461], ["O", 0.5691, 0.132, 0.8037], ["O", 0.9682, 0.7944, 0.9579], ["O", 0.3886, 0.5269, 0.8208], ["O", 0.7734, 0.1895, 0.7574], ["Al", 0.2679, 0.6909, 0.4962], ["Al", 0.441, 0.6767, 0.8337], ["Ta", 0.8574, 0.8011, 0.6351], ["O", 0.5403, 0.7069, 0.8731], ["Ta", 0.5673, 0.1119, 0.8579], ["O", 0.857, 0.3098, 0.512], ["O", 0.2032, 0.6108, 0.8747], ["O", 0.0682, 0.3909, 0.8905], ["O", 0.7443, 0.4666, 0.7197], ["Al", 0.6364, 0.5799, 0.5968], ["O", 0.0051, 0.159, 0.6353], ["Al", 0.8722, 0.526, 0.6928], ["O", 0.9904, 0.514, 0.7268], ["O", 0.5508, 0.2585, 0.8833], ["Ta", 0.0418, 0.0477, 0.6817]]}, "definitions": "The barrier for holes is the channel's valence edge less the insulator's, and that for electrons is the insulator's conduction edge less the channel's. By our own rule, the glass's valence edge passes over one filled level for every 20 anions, which in oxides usually puts it 0.2 to 0.7 eV under the highest, and with nitrogen can put it further. Its conduction edge passes over up to as many empty levels that are spread over fewer than ten atoms.", "run_times": ["r²SCAN and HSE06 on the channel's crystal in our DFT code (8 atoms): 26 s on 16 vCPUs (Intel Xeon).", "melt, quench and vibrations of the glass with PET-MAD, 6 runs (119 atoms): 1,177 to 2,408 s each on 4 vCPUs (AMD EPYC, Intel Xeon).", "r²SCAN relaxation of the glass in our DFT code, 6 runs (119 atoms): 113 to 443 s each on 16 vCPUs (AMD EPYC, Intel Xeon).", "levels of the glass in our DFT code, once with HSE06 and twice with dielectric-dependent PBE0, 6 runs (119 atoms): 193 to 352 s each on 16 vCPUs (AMD EPYC, Intel Xeon).", "melt and quench of the insulator on the channel with PET-MAD, 10 runs (239 atoms): 694 to 1,886 s each on 16 vCPUs (AMD EPYC, Intel Xeon).", "r²SCAN relaxation of the stack in our DFT code, 10 runs (239 atoms): 108 to 415 s each on 16 vCPUs (AMD EPYC, Intel Xeon)."]}